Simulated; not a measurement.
{"formula": "BiRhSe", "space_group": "P2_1/c", "property": "band gap", "method": {"name": "HSE06, without phonons or spin–orbit coupling, but for the values that name the coupling", "program": "dft", "known_error": "In our tests HSE06 closed several narrow gaps, of up to 0.3 eV, and an optical one of 0.75 eV. A zero can also be false where the real crystal has a lower symmetry."}, "notes": ["The calculation keeps the crystal's symmetry, so it could miss a gap that needs orbitals or charges to order, or atoms to pair."], "values": {"band_gap_eV": 0.0, "band_gap_with_spin_orbit_eV": 0.0}, "structure": {"cell": {"a": 6.565, "b": 6.351, "c": 6.6, "beta": 106.05}, "sites": [["Bi", "4e", 0.146, 0.1318, 0.3585], ["Rh", "4e", 0.2667, 0.5116, 0.2585], ["Se", "4e", 0.3554, 0.6303, 0.6432]], "relaxed_in": "r²SCAN", "starting_structure": "a calculated one from the Alexandria database"}, "ground_state": {"method": "r²SCAN", "program": "dft", "energy_above_hull_meV_per_atom": 35, "band_gap_eV": 0.0, "band_gap_with_spin_orbit_eV": 0.0, "magnetic_order": "none"}, "notes_on_the_results": {"notes": ["The valence and conduction bands overlap, by at least 0.49 eV.", "When HSE06 is made self-consistent with spin–orbit coupling, any gap is still under 0.05 eV.", "The remaining notes are on the crystal's structure and ground state.", "The crystal lies 35 meV per atom above another structure of this formula, one from the Materials Project in space group P2_13."]}, "run_times": {"this_property": ["HSE06 single point with band energies (12 atoms, 64 k-points, bands at 4 k-points): 46 s on 16 vCPUs (Intel Xeon).", "HSE06 single point (12 atoms, 64 k-points): 55 s on 16 vCPUs (Intel Xeon).", "HSE06+SOC single point with band energies (12 atoms, 64 k-points, bands at 2 k-points): 6.2 min on 32 vCPUs (Intel Xeon).", "Together these used 3.8 vCPU-hours."]}}